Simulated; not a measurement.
{"formula": "CaGaF5", "space_group": "C2/c", "property": "dielectric response", "method": {"name": "r²SCAN perturbation theory, at 0 K", "program": "dft", "known_error": "In our tests against measurements, in r²SCAN, electronic permittivities of main-group and closed-shell compounds were typically 4% too high (65 crystals), and static ones under 20 were 4% off (85, mostly measured at room temperature)."}, "notes": ["The indices and the reflectance, at normal incidence, hold well below the gap and above the vibrations, and the polarisability is by Clausius and Mossotti's relation. A single permittivity is a mean over directions, and the single index and the reflectance follow from the mean electronic permittivity. The principal indices are listed lowest first, and the birefringence is their spread.", "Tensors have x along a and y in the plane of a and b, and a Born tensor is that of the atom at its site's listed position, with a row for each direction of the field. An element's sites are numbered in the structure's order.", "The listed frequencies are harmonic, at Γ and transverse, with each degenerate set given once. Stability away from Γ wasn't calculated.", "The remaining notes are on the crystal's structure and ground state.", "The gap of a halide in r²SCAN is typically 25 to 35% too narrow, by our tests."], "values": {"static_permittivity": 6.36, "electronic_permittivity": 2.06, "ionic_permittivity": 4.3, "refractive_index": 1.43, "principal_refractive_indices": [1.433, 1.434, 1.438], "birefringence": 0.005, "reflectance_below_the_gap": 0.032, "electronic_polarisability_Å3_per_formula_unit": 6.08, "static_permittivity_tensor": [[5.2, 0, -1.11], [0, 6.73, 0], [-1.11, 0, 7.14]], "electronic_permittivity_tensor": [[2.06, 0, 0], [0, 2.06, 0], [0, 0, 2.06]], "born_charges_e": [{"site": "Ca", "mean": 2.4, "tensor": [[2.47, 0, 0.05], [0, 2.35, 0], [0.06, 0, 2.37]]}, {"site": "Ga", "mean": 3.07, "tensor": [[3.02, -0.12, -0.04], [-0.07, 3.07, 0.1], [-0.05, 0.16, 3.11]]}, {"site": "F1", "mean": -1.13, "tensor": [[-0.85, 0, 0.44], [0, -0.95, 0], [0.45, 0, -1.59]]}, {"site": "F2", "mean": -1.1, "tensor": [[-0.77, -0.08, 0.16], [-0.06, -1.5, 0.11], [0.16, 0.13, -1.03]]}, {"site": "F3", "mean": -1.07, "tensor": [[-1.55, -0.09, -0.39], [-0.06, -0.74, -0.01], [-0.39, -0.02, -0.91]]}], "infrared_active_frequencies_cm-1": [111, 133, 135, 167, 175, 181, 198, 241, 245, 247, 254, 263, 275, 306, 322, 373, 461, 483, 516, 581, 601], "permittivity_that_each_adds": [0.06, 0.54, 0.08, 0.07, 0.79, 0.38, 0.01, 0.64, 0.15, 0.13, 0.21, 0.0, 0.64, 0.02, 0.0, 0.04, 0.09, 0.19, 0.03, 0.22, 0.0], "other_optical_frequencies_cm-1": [42, 50, 71, 168, 177, 204, 238, 250, 257, 261, 281, 286, 321, 419, 433, 447, 586, 620], "highest_polar_longitudinal_frequency_cm-1": 681}, "structure": {"cell": {"a": 8.915, "b": 6.408, "c": 7.56, "beta": 115.21}, "sites": [["Ca", "4e", 0, 0.4552, 0.25], ["Ga", "4a", 0, 0, 0], ["F", "4e", 0, 0.0739, 0.25], ["F", "8f", 0.0127, 0.2924, 0.9714], ["F", "8f", 0.2271, 0.0206, 0.6173]], "relaxed_in": "r²SCAN", "starting_structure": "a calculated one, made by putting other elements into a structure from the Materials Project or the Crystallography Open Database and relaxing it with the learned potential PET-OMat"}, "ground_state": {"method": "r²SCAN", "program": "dft", "energy_above_hull_meV_per_atom": 0, "magnetic_order": "none"}, "notes_on_the_results": {"notes": ["Of the 4.30 that the ions add to the mean permittivity, 0.79 comes from the vibration at 175 cm⁻¹ (kinetic energy 74% F and 18% Ca), 0.64 from that at 241 cm⁻¹ (61% F and 35% Ca) and 0.64 from that at 275 cm⁻¹ (56% F, 23% Ga and 21% Ca). The lowest vibration that adds 0.1 or more is at 133 cm⁻¹ (65% F and 31% Ca), and adds 0.54. The polar vibrations' mean frequency, weighted by what each adds and taken over inverse squares, is 201 cm⁻¹.", "The lowest optical vibration's kinetic energy is 100% F, and the highest one's 97% F.", "The structure's symmetry forbids piezoelectricity."]}, "run_times": {"this_property": ["r²SCAN DFPT Γ-point phonons, permittivity and Born charges with their ground state (14 atoms, 60 k-points, further k-points of its own for the field's response): 28 s on 16 vCPUs (Intel Xeon)."]}}